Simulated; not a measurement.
{"subject": "Diffusion of one Bi adatom at an A step (with a square microfacet) of Re(0001)", "series": ["Adatoms at an A step (with a square microfacet) of Re(0001), in which the adatom changes", "Bi adatoms at an A step (with a square microfacet) of metals' close-packed faces, in which the substrate's metal changes"], "substrate": "The cell has Re₁₀₈ and one adatom, in 8.25 × 19.58 Å at 90°, and is 24.9 Å high. It was cut from the hcp crystal (a = 2.752 Å in r²SCAN+rVV10, and r²SCAN+rVV10's c/a of 1.618), with close-packed rows along x, and its lowest 54 atoms are held. The slab is the vicinal (1 0 -1 8) face, whose straight steps have no kinks and lie only four or five rows apart. The clean slab was relaxed in each semilocal method, also from one random shake, which found nothing lower by over 0.02 eV. No other reconstruction was tried, whatever the real face does.", "method": {"r²SCAN+rVV10": "Plane-wave PAW in the DFT code, with a cutoff of 450 eV (the middle of a smooth one), 4 × 2 k-points shifted off Γ, Gaussian smearing of 0.15 eV extrapolated to zero, and a dipole correction. Sites and saddles were run without spin, unless a test of each found a lower magnetic state. Each site and saddle is converged to 0.03 eV/Å on DFT's own forces, and each saddle's DFT curvature along its path is negative or nearly zero, unless a doubt says otherwise. Forces had an SCF tolerance of 1e-6 eV an atom, which is looser than the default. Each energy had the default, and the program's search for lower electronic states.", "PBEsol": "Converged in the same way at its own lattice constant (-0.0%), with a cutoff of 420 eV. Its points began at r²SCAN+rVV10's, and it had no search of its own for other sites or paths.", "RPBE": "Converged in the same way at its own lattice constant (+1.2%), with a cutoff of 420 eV. Its points began at r²SCAN+rVV10's, and it had no search of its own for other sites or paths.", "search": "The learned potential PET-MAD-S v1.6.0, corrected to this case's 44 r²SCAN+rVV10 points, proposed the structures. From 17 unlike places it found 6 sites and traced 4 paths between sites, and 2 exchanges with one surface atom, of which DFT followed the lowest if it came within about 0.6 eV of the hops. Every energy here is DFT's, but which sites a saddle joins, and the stability of each point in other directions, rest on that corrected potential. An exchange that DFT didn't follow can still end far below the adatom's lowest site.", "left_out": "The energies have no zero-point or thermal part, and no spin–orbit coupling. The cell is neutral, and the surface has no defects but those named."}, "known_errors": ["Against 5 measured barriers along steps, r²SCAN+rVV10's median error is 35% (0.27 eV), and against 10 measured Ehrlich–Schwoebel barriers it is 0.15 eV (120% of their mean size), with 0.68 eV the worst. PBEsol's are 39% and 136%, and RPBE's 30% and 98%. Always guessing the median measured value would err by 18% and 0.05 eV (44%), so both miss our marks. It was noticed afterwards that one measured descent probably counts from a trap at the step's brink. Counted so, r²SCAN+rVV10's median error falls to 0.10 eV (85%), which still misses. Real steps have kinks, at which descent can be easier. On flat faces, mostly of metals, r²SCAN+rVV10's barriers have a median error of 26% against 87 measurements, which misses our mark of 20%.", "Against 26 measured adsorption energies of metal atoms, nearly all on metals, r²SCAN+rVV10's median error is 26% (0.53 eV; always guessing the measured median gives 15%), and it binds too strongly in 21. That misses our mark of 10%.", "A harder search from other starts, begun on another potential, was made for 7 random cases of this sort (1 slower one had not ended, and may do worse). It changed none of 27 barriers by over 0.03 eV, and 1 more had a value in only one of the searches. Rearranged structures are only met by chance, and it met one over 0.1 eV below the usual search's lowest in none of those cases.", "In 4 random cases at steps, one more layer with a finer k-mesh and more vacuum changed barriers by a mean of 0.02 eV (4% of their mean size) and at most 0.05 eV, and adsorption energies by a mean of 0.01 eV (1% or less of their mean size) and at most 0.01 eV. It changed one case's Ehrlich–Schwoebel barriers by more, from +0.09 to -0.06 eV by a hop, and from -0.07 to -0.16 by exchange. Wider terraces weren't tried. "], "meanings": "An adsorption energy is from the clean slab and the free atom, and is negative where the atom binds. The terrace's hop runs along the step, between the first and second rows behind the edge's own. A barrier for descending counts from the lowest site at the brink, or from the terrace's if the brink has none. An Ehrlich–Schwoebel barrier is the descent's saddle less that of the terrace's hop. In an exchange the adatom takes the place of an atom of the edge, and pushes it out to the step's foot. Exchange on the terrace and along the foot isn't covered, though on some (100) faces it is the terrace's easier move.", "energies_eV": {"barrier for hopping on the terrace": {"PBEsol": 0.07, "RPBE": 0.044}, "barrier for hopping along the step's foot": {"r²SCAN+rVV10": 0.768, "PBEsol": 0.717, "RPBE": 0.688}, "barrier for descending by a hop": {"r²SCAN+rVV10": 0.295, "PBEsol": 0.336, "RPBE": 0.226}, "energy at the step's foot, from the terrace": {"r²SCAN+rVV10": -1.102, "PBEsol": -1.078, "RPBE": -0.921}, "adsorption energy at the step's foot": {"r²SCAN+rVV10": -5.024, "PBEsol": -5.291, "RPBE": -4.217}}, "agreement_between_methods": ["The barrier for hopping along the step's foot spans 0.080 eV among these 3 methods, or 11% of their mean size.", "The adsorption energy at the step's foot spans 1.074 eV among these 3 methods, or 22% of their mean size.", "They agree on the sign of each energy that more than one of them gives."], "rates_per_second": {"about": "At 25, 100, 250 and 400 °C, for crossing one copy of that saddle from the site that its barrier counts from, by transition-state theory with no tunnelling or recrossing. Every method takes r²SCAN+rVV10's prefactors, which treat the adatom alone, on a held slab, as a quantum harmonic oscillator. The prefactors haven't been checked against measurements, and an error of 0.1 eV in a barrier changes a rate 49-fold at 25 °C and 5.6-fold at 400 °C.", "hopping on the terrace": {"prefactor": "7.5e11, 7.5e11, 7.5e11, 7.5e11 (from vibrations of 1.2, 1.4 and 3.8 THz at the site, and 2.1 and 3.9 THz across the saddle)", "note": "The barrier is under 3 kT from 25 °C in r²SCAN+rVV10, PBEsol and RPBE. The motion is then no longer by separate hops, and the rate is only a scale.", "r²SCAN+rVV10": "1.2e11, 1.7e11, 2.6e11, 3.3e11", "PBEsol": "4.9e10, 8.5e10, 1.6e11, 2.3e11", "RPBE": "1.4e11, 1.9e11, 2.8e11, 3.5e11", "fastest_over_slowest": "2.8, 2.2, 1.8, 1.6"}, "hopping along the step's foot": {"prefactor": "2.4e12, 2.4e12, 2.4e12, 2.4e12 (from vibrations of 1.9, 2.4 and 3.3 THz at the site, and 1.8 and 3.4 THz across the saddle)", "r²SCAN+rVV10": "2.5e-1, 1.0e2, 9.7e4, 4.3e6", "PBEsol": "1.8e0, 5.0e2, 3.0e5, 1.0e7", "RPBE": "5.7e0, 1.2e3, 5.7e5, 1.7e7", "fastest_over_slowest": "23, 12, 5.9, 4"}, "descending by a hop": {"prefactor": "1.3e12, 1.3e12, 1.3e12, 1.3e12 (from vibrations of 1.5, 1.7 and 3.7 THz at the site, and 2.1 and 3.8 THz across the saddle)", "r²SCAN+rVV10": "1.3e7, 1.3e8, 1.8e9, 7.9e9", "PBEsol": "2.7e6, 3.7e7, 7.4e8, 3.9e9", "RPBE": "1.9e8, 1.1e9, 8.5e9, 2.6e10", "fastest_over_slowest": "72, 31, 11, 6.7"}}, "sites_and_saddles_in_r²SCAN+rVV10": {"terrace site": {"nearest_neighbours_A": "2 Re at 2.80, 1 Re at 2.84", "distance_beyond_the_edge's_row_A": -3.07, "height_over_the_edge's_row_A": 2.4, "most_displaced_atom_of_the_slab": "Re, by 0.10 Å", "adatom's_Bader_charge_e": 0.05, "adatom's_Hirshfeld_moment_muB": 0.0, "change_in_the_work_function_eV": -0.11, "atoms_around_the_adatom_A": "Bi 0.00 0.00 0.00; Re 1.44 1.26 -2.05; Re -1.44 1.26 -2.05; Re 0.00 -1.16 -2.59; Re 0.00 3.53 -1.64; Re 2.74 -1.08 -2.61; Re -2.74 -1.08 -2.61"}, "saddle on the terrace": {"nearest_neighbours_A": "2 Re at 2.73, 1 Re at 3.25", "distance_beyond_the_edge's_row_A": -3.43, "height_over_the_edge's_row_A": 2.43, "most_displaced_atom_of_the_slab": "Re, by 0.13 Å", "adatom's_Bader_charge_e": 0.06, "adatom's_Hirshfeld_moment_muB": 0.0, "change_in_the_work_function_eV": -0.15, "adatom's_rough_share_of_the_motion_along_the_path": 0.97, "atoms_around_the_adatom_A": "Bi 0.00 0.00 0.00; Re -0.83 1.68 -1.99; Re 0.65 -0.81 -2.53; Re 2.00 1.59 -2.02; Re -2.12 -0.72 -2.51; Re 0.59 3.92 -1.60; Re 3.37 -0.72 -2.57"}, "site at the brink": {"energy_over_the_terrace_site_eV": 0.075, "nearest_neighbours_A": "1 Re at 2.79, 1 Re at 2.80, 1 Re at 2.83", "distance_beyond_the_edge's_row_A": -0.58, "height_over_the_edge's_row_A": 2.26, "most_displaced_atom_of_the_slab": "Re, by 0.18 Å", "adatom's_Bader_charge_e": -0.04, "adatom's_Hirshfeld_moment_muB": 0.0, "change_in_the_work_function_eV": 0.01, "atoms_around_the_adatom_A": "Bi 0.00 0.00 0.00; Re -1.54 1.12 -2.04; Re 1.54 1.12 -2.04; Re 0.00 -1.32 -2.50; Re -2.73 -1.22 -2.53; Re 2.74 -1.22 -2.53"}, "saddle of the descent by a hop": {"energy_over_the_terrace_site_eV": 0.37, "nearest_neighbours_A": "2 Re at 2.71", "distance_beyond_the_edge's_row_A": 0.62, "height_over_the_edge's_row_A": 2.25, "most_displaced_atom_of_the_slab": "Re, by 0.21 Å", "adatom's_Bader_charge_e": -0.03, "adatom's_Hirshfeld_moment_muB": 0.0, "change_in_the_work_function_eV": -0.01, "adatom's_rough_share_of_the_motion_along_the_path": 0.95, "atoms_around_the_adatom_A": "Bi 0.00 0.00 0.00; Re -1.51 -0.21 -2.23; Re 1.52 -0.19 -2.24; Re 0.00 -2.39 -2.77; Re 0.00 -0.40 -4.44; Re 1.39 1.95 -3.88; Re -1.39 1.96 -3.89; Re 2.75 -2.38 -2.80; Re -2.76 -2.39 -2.80"}, "site at the step's foot": {"energy_over_the_terrace_site_eV": -1.102, "nearest_neighbours_A": "2 Re at 2.90, 1 Re at 2.96, 2 Re at 2.97", "distance_beyond_the_edge's_row_A": 2.47, "height_over_the_edge's_row_A": 0.44, "most_displaced_atom_of_the_slab": "Re, by 0.09 Å", "adatom's_Bader_charge_e": 0.03, "adatom's_Hirshfeld_moment_muB": 0.0, "change_in_the_work_function_eV": -0.03, "atoms_around_the_adatom_A": "Bi 0.00 0.00 0.00; Re 1.43 -2.34 -0.97; Re -1.43 -2.33 -0.97; Re 0.00 2.07 -2.11; Re 1.46 -0.25 -2.57; Re -1.46 -0.25 -2.57; Re -2.76 2.08 -2.18; Re 2.76 2.08 -2.18; Re 0.00 -2.62 -3.15"}, "saddle along the step's foot": {"energy_over_the_terrace_site_eV": -0.334, "nearest_neighbours_A": "1 Re at 2.78, 1 Re at 2.87, 2 Re at 3.06", "distance_beyond_the_edge's_row_A": 2.79, "height_over_the_edge's_row_A": 0.36, "most_displaced_atom_of_the_slab": "Re, by 0.18 Å", "adatom's_Bader_charge_e": 0.09, "adatom's_Hirshfeld_moment_muB": 0.0, "change_in_the_work_function_eV": -0.04, "adatom's_rough_share_of_the_motion_along_the_path": 0.94, "atoms_around_the_adatom_A": "Bi 0.00 0.00 0.00; Re 0.00 -0.58 -2.72; Re 0.00 -2.72 -0.93; Re -1.38 1.73 -2.11; Re 1.38 1.73 -2.11; Re 2.78 -0.57 -2.53; Re -2.78 -0.57 -2.53; Re 2.75 -2.61 -0.98; Re -2.75 -2.61 -0.98"}}, "clean_surface": {"work_function_eV": {"r²SCAN+rVV10": 4.76, "PBEsol": 4.76, "RPBE": 4.5}}, "free_atom": {"moment_muB": {"r²SCAN+rVV10": 3.0, "PBEsol": 3.0, "RPBE": 3.0}}, "run_times": ["r²SCAN+rVV10 relaxation of a bulk metal in the DFT code (2 atoms): 15 s on 8 vCPUs (AMD EPYC).", "r²SCAN+rVV10 relaxation of a clean slab (108 atoms): 1,430 s on 16 vCPUs (Intel Xeon).", "search for sites and paths on the learned potential PET-MAD-S v1.6.0 (109 atoms): 357 s on 8 vCPUs (AMD EPYC).", "r²SCAN+rVV10 single points that steer the search in the DFT code, 4 runs (109 atoms): 10 to 31 s each on one H100.", "search for sites and paths on the learned potential PET-MAD-S v1.6.0, corrected to the DFT points so far, 4 runs (109 atoms): 185 to 765 s each on 8 vCPUs (AMD EPYC, Intel Xeon).", "r²SCAN+rVV10 points that settle a minimum, and its search for lower states, in the DFT code, 4 runs (109 atoms): 64 to 77 s each on one H100.", "r²SCAN+rVV10 points that settle a saddle, and its search for lower states, in the DFT code, 3 runs (109 atoms): 79 to 100 s each on one H100.", "r²SCAN+rVV10 single point of a clean slab, with the search for lower states, in the DFT code (108 atoms): 2,062 s on 16 vCPUs (Intel Xeon).", "r²SCAN+rVV10 states of a free atom in the DFT code (1 atoms): 44 s on 8 vCPUs (AMD EPYC).", "r²SCAN+rVV10 single points for the adatom's vibrations in the DFT code, 6 runs (109 atoms): 28 to 44 s each on one H100.", "PBEsol relaxation of a bulk metal in the DFT code (2 atoms): 9 s on 8 vCPUs (AMD EPYC).", "PBEsol relaxation of a clean slab, 2 runs (108 atoms): 100 to 880 s each on 16 vCPUs (Intel Xeon 6975P-C).", "PBEsol single point of a clean slab, with the search for lower states, in the DFT code (108 atoms): 758 s on 16 vCPUs (Intel Xeon).", "PBEsol states of a free atom in the DFT code (1 atoms): 13 s on 8 vCPUs (AMD EPYC).", "PBEsol points that settle a minimum, and its search for lower states, in the DFT code, 3 runs (109 atoms): 40 to 65 s each on one H100.", "PBEsol points that settle a saddle, and its search for lower states, in the DFT code, 3 runs (109 atoms): 48 to 62 s each on one H100.", "RPBE relaxation of a bulk metal in the DFT code (2 atoms): 8 s on 8 vCPUs (AMD EPYC).", "RPBE relaxation of a clean slab, 2 runs (108 atoms): 94 to 1,008 s each on 16 vCPUs (Intel Xeon, Intel Xeon 6975P-C).", "RPBE single point of a clean slab, with the search for lower states, in the DFT code (108 atoms): 627 s on 16 vCPUs (Intel Xeon).", "RPBE states of a free atom in the DFT code (1 atoms): 14 s on 8 vCPUs (AMD EPYC).", "RPBE points that settle a minimum, and its search for lower states, in the DFT code, 3 runs (109 atoms): 44 to 53 s each on one H100.", "RPBE points that settle a saddle, and its search for lower states, in the DFT code, 3 runs (109 atoms): 39 to 80 s each on one H100."]}